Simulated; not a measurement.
{"formula": "Sr2CuOsO6", "space_group": "I4/m", "property": "relaxed structure and formation energy", "method": {"name": "r²SCAN", "program": "dft", "known_error": "On oxides and halides in our tests, it missed measured formation enthalpies by 0.07 eV per atom and volumes by 1% on average. Its competing phases and elements may have used any of our builds. Put on one zero, their energies agreed within 0.13 meV per atom in nine of ten, but about one magnetic run in fifty ended in another state."}, "notes": ["A learned potential took the relaxation's first steps, and DFT finished it. No distortion of lower symmetry was looked for, except any that an order of spins or orbitals brings, so the crystal may be unstable against one.", "The values with spin–orbit coupling rest on a further run, with no atom moved and the spins started along c. All the others leave it out.", "The hull is built from a list of measured and predicted phases of these elements, in the same method. Most of those were relaxed by a learned potential and then loosely by DFT, which in a few left the potential's cell as it was.", "In our tests the cohesive energies of 22 transition metals missed by 0.4 eV per atom on average, and a compound carries its elements' errors in proportion.", "The states at the Fermi level are averaged over about 0.1 eV.", "A label such as O1 counts that element's sites, in the structure's order.", "The formation energy is relative to fcc Sr (ferromagnetic in r²SCAN, unlike the real metal; the moments lower that metal by about 8 meV per Sr atom), fcc Cu, hcp Os and O₂ molecules.", "Our list of phases has no other structure of this formula, so none was compared.", "r²SCAN binds monovalent Cu in oxides too weakly against divalent Cu and the metal, by about 0.1 eV for each Cu atom in our test against measurement. So it makes Cu₂O unstable against CuO and Cu, though the real one is stable.", "Without a U, r²SCAN can turn an insulating oxide or halide with moments into a metal.", "The magnetic orders were compared without spin–orbit coupling, which is strong on Os, and can change which is lowest.", "r²SCAN can give a metal moments that are too large, or that the real one lacks, and can choose the wrong order."], "structure": {"cell": {"a": 5.342, "c": 8.599}, "sites": [["Sr", "4d", 0, 0.5, 0.25], ["Cu", "2a", 0, 0, 0], ["Os", "2b", 0, 0, 0.5], ["O", "4e", 0, 0, 0.2742], ["O", "8h", 0.1979, 0.3098, 0]], "relaxed_in": "r²SCAN", "before_relaxation": {"source": "a calculated one from the Materials Project", "space_group": "I4/m", "cell": {"a": 5.436, "c": 8.653}, "sites": [["Sr", "4d", 0, 0.5, 0.25], ["Cu", "2a", 0, 0, 0], ["Os", "2b", 0, 0, 0.5], ["O", "4e", 0, 0, 0.2737], ["O", "8h", 0.1999, 0.3122, 0]]}}, "values": {"formation_energy_eV_per_atom": -1.965, "energy_above_hull_meV_per_atom": 14, "cohesive_energy_eV_per_atom": 5.23, "band_gap_eV": 0.0, "states_at_fermi_level_per_eV_per_atom": 0.46, "unenhanced_sommerfeld_coefficient_mJ_per_K2_per_mol_of_atoms": 1.09, "density_g_per_cm3": 7.11, "volume_Å3_per_atom": 12.27, "magnetic_order": "ferrimagnetic", "kind_of_order_is_decided_in_this_method": true, "net_moment_μB_per_formula_unit": 1.0, "formation_energy_with_spin_orbit_eV_per_atom": -1.969, "band_gap_with_spin_orbit_eV": 0.0, "states_at_fermi_level_with_spin_orbit_per_eV_per_atom": 0.48, "dimensions_of_bonding": 3, "is_polar": false, "nearest_neighbours_Å": {"Os–O": 1.91, "Cu–O": 1.96, "Sr–O": 2.6}, "neighbours": {"Sr": "12 O (4 at 2.60, 4 at 2.68 and 4 at 3.16 Å) [distorted SrO₁₂ cuboctahedron]", "Cu": "6 O (4 at 1.96 and 2 at 2.36 Å) [CuO₆ octahedron, uneven bonds]", "Os": "6 O (4 at 1.91 and 2 at 1.94 Å) [OsO₆ octahedron]", "O1": "1 Os at 1.94 Å, 1 Cu at 2.36 Å (Os–O–Cu 180°) and 4 Sr at 2.68 Å", "O2": "1 Os at 1.91 Å, 1 Cu at 1.96 Å (Os–O–Cu 155°) and 4 Sr (2 at 2.60 and 2 at 3.16 Å)"}, "shortest_distances_of_other_pairs_Å": {"Sr–Cu": 3.43, "Sr–Os": 3.43, "Sr–Sr": 3.78, "Cu–Os": 3.78}, "lowest_mixture_of_other_formulas": [{"formula": "Sr2OsO5", "space_group": "C2/m", "share_of_atoms": 0.8, "formation_energy_eV_per_atom": -2.281, "structure_is_from": "our own calculations"}, {"formula": "CuO", "space_group": "C2/c", "share_of_atoms": 0.2, "formation_energy_eV_per_atom": -0.771, "structure_is_from": "the Materials Project"}], "energy_above_that_mixture_meV_per_atom": 14}, "measured": ["The measured Weiss temperature is −40 K, from a Curie–Weiss fit (quoted by Feng et al., arXiv:1612.05041, 2016)."], "notes_on_the_results": {"notes": ["Through its 12 O, Sr shares faces with 6 Sr, 4 Cu and 4 Os, and corners with 12 Sr. Through its 6 O, Cu shares faces with 8 Sr, and corners with 6 Os. Through its 6 O, Os shares faces with 8 Sr, and corners with 6 Cu.", "The relaxed crystal is itself among the listed phases, one from the Materials Project, and the Materials Project or the COD lists a sample in its space group."]}, "run_times": {"relaxation_and_ground_state": ["r²SCAN single point, 8 runs (10 atoms): from 10 s (75 k-points, spin-polarised) to 16 s (256 k-points, spin-polarised, light settings) on 4 vCPUs (AMD EPYC), summing to 1.8 min.", "r²SCAN single point, 7 runs (spin-polarised): from 10 s to 25 s (both of those: 20 atoms, 128 k-points, light settings) on 16 vCPUs (AMD EPYC), summing to 95 s.", "r²SCAN relaxation, 2 runs (10 atoms, 300 k-points, spin-polarised): 10 s (5 steps) and 11 s (6 steps) on 16 vCPUs (AMD EPYC).", "r²SCAN single point with band energies, 2 runs (10 atoms, 9×9×9 k-mesh, spin-polarised): 14 s (bands at 10 k-points) and 24 s (bands at 242 k-points) on 16 vCPUs (AMD EPYC).", "r²SCAN single point with density of states (10 atoms, 6×6×6 k-mesh, 12×12×12 k-mesh for the density of states, spin-polarised): 15 s on 16 vCPUs (AMD EPYC).", "r²SCAN+SOC single point with density of states (10 atoms, 6×6×6 k-mesh, 12×12×12 k-mesh for the density of states): 77 s on 16 vCPUs (AMD EPYC).", "Together these used 73 vCPU-minutes."]}}